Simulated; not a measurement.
{"material": "amorphous Ge₂₄Se₆₅Te₁₁", "nominal_atomic_percent": {"Ge": 24.0, "Se": 65.0, "Te": 11.0}, "how_its_cells_were_made": "A learned potential (a NEP) cooled 6 melts of about 100 atoms (starting temperature 1200 K) at 0.7 K/ps, under 0.3 GPa, and another, PET-MAD, annealed them. VASP, in r²SCAN+rVV10 without spin, then relaxed each glass's atoms and volume at 0 K. The melts were cooled under a load, which was chosen to bring six trial glasses near their measured densities. So fast a quench leaves more disorder than a real glass has, and the composition may really crystallise or unmix.", "cell": "Number 1 of 6. One cell's values scatter about the glass's.", "atoms_in_the_cell": {"Ge": 24, "Se": 65, "Te": 11}, "structure": {"method": "A learned potential's quench, last relaxed in r²SCAN+rVV10 by our DFT code.", "cubic_cell_side_angstrom": 14.677, "positions_angstrom": {"Ge": [[8.16, 4.36, 11.62], [0.85, 4.65, 0.67], [4.36, 2.03, 7.78], [12.97, 2.38, 8.8], [8.97, 8.61, 5.56], [2.87, 10.36, 2.08], [12.27, 5.53, 14.62], [6.14, 11.62, 3.07], [11.54, 9.87, 3.77], [10.27, 13.09, 14.48], [5.95, 6.84, 6.91], [3.93, 3.15, 0.88], [14.53, 10.13, 3.96], [14.33, 13.33, 11.69], [8.09, 8.74, 8.92], [11.42, 5.91, 11.74], [0.82, 1.82, 2.56], [1.57, 13.23, 3.82], [7.47, 11.39, 10.44], [7.01, 4.07, 14.37], [7.77, 14.12, 1.33], [2.72, 7.69, 8.5], [14.37, 5.9, 9.29], [1.42, 0.89, 9.72]], "Se": [[6.39, 5.59, 12.63], [14.5, 2.39, 10.66], [4.74, 4.81, 2.41], [13.45, 0.95, 6.92], [1.38, 14.24, 13.11], [9.65, 5.57, 10.22], [10.92, 1.9, 9.84], [7.51, 9.96, 1.98], [1.31, 8.72, 2.77], [9.9, 7.92, 7.63], [14.4, 6.58, 14.64], [0.88, 11.67, 5.46], [12.96, 7.3, 10.61], [12.34, 14.56, 12.19], [2.99, 1.19, 1.81], [5.39, 11.16, 11.62], [12.32, 3.96, 12.79], [6.64, 12.79, 5.11], [11.83, 4.98, 2.19], [12.36, 14.21, 14.52], [13.09, 8.64, 5.08], [0.8, 3.47, 4.24], [8.61, 9.35, 11.16], [7.56, 1.22, 2.94], [9.89, 7.01, 4.02], [2.69, 4.32, 13.9], [1.56, 4.95, 10.44], [10.33, 10.84, 13.75], [12.97, 11.38, 2.65], [2.84, 6.95, 10.72], [4.7, 2.79, 5.55], [12.99, 11.5, 7.69], [14.33, 14.64, 3.39], [9.64, 12.8, 2.07], [14.03, 11.03, 12.21], [6.59, 8.75, 5.57], [10.55, 3.44, 5.98], [7.12, 4.82, 1.91], [10.57, 8.38, 2.23], [5.04, 3.5, 9.54], [9.14, 3.44, 13.59], [3.66, 6.34, 6.74], [0.44, 7.65, 7.85], [5.62, 13.13, 1.31], [10.78, 7.12, 13.68], [3.4, 14.41, 4.69], [14.27, 2.65, 0.71], [7.0, 3.2, 5.7], [2.01, 1.89, 7.66], [13.14, 4.53, 7.78], [4.21, 10.62, 4.0], [7.15, 5.52, 5.35], [5.68, 2.11, 14.37], [1.77, 12.39, 1.59], [4.01, 9.55, 0.17], [1.83, 5.08, 2.88], [7.23, 10.81, 8.15], [11.34, 1.9, 4.27], [8.74, 13.34, 10.74], [3.7, 9.8, 8.09], [9.76, 10.8, 5.03], [8.43, 14.41, 13.75], [6.45, 7.04, 9.19], [0.27, 13.51, 9.41], [5.39, 14.57, 8.06]], "Te": [[8.52, 14.47, 4.8], [11.95, 13.48, 6.65], [3.21, 0.21, 11.47], [10.86, 12.48, 9.35], [3.48, 11.55, 9.97], [11.6, 10.51, 11.55], [5.74, 8.22, 1.49], [7.06, 2.22, 10.51], [10.18, 2.98, 2.32], [9.23, 2.42, 7.87], [3.59, 13.08, 7.0]]}}, "density": {"method": "The volume that VASP's r²SCAN+rVV10 gave after the learned potential's quench.", "known_error": "It was about 4% under the measured density in 32 chalcogenide glasses and films.", "g_per_cm3": 4.35}, "thermal_conductivity": {"method": "Calculated by the harmonic theory of Allen and Feldman, in r²SCAN+rVV10 without spin, by our plane-wave PAW DFT code. That relaxed the cell's atoms again at its volume, to 0.003 eV/Å, and found its force constants by perturbation theory, at 300 eV and Γ. They were interpolated to 4×4×4 wavevectors, with the long-ranged forces of the Born charges. A mode's diffusivity sums its couplings to the others by the heat flux, and we gave that sum's delta function a Gaussian's standard deviation of 0.37 meV, which is four spacings of the lower half of the modes. The modes have Bose–Einstein statistics, and the structure is frozen at every temperature. Anharmonicity, the long free paths of sound waves, any electrons' heat and a film's interfaces are left out.", "known_error": "It usually reads low, and it failed its check on changes. For about 35 chalcogenide glasses and films at room temperature, it gave a median of about 0.75 of the measured value, and 0.6 to 1.15 for eight in ten. Most bulk selenides read about 0.7, as did Ge₂Sb₂Te₅, the best-measured film, while one laboratory's films and two Te-rich glasses mostly read high. It followed the changes among bulk Ge–Ga–Se glasses, but among like tellurides it did worse than assuming none. Other temperatures are unchecked, and many such glasses soften or crystallise below 600 K.", "at_300_k_w_per_m_k": 0.131, "along_x_y_and_z_at_300_k_w_per_m_k": [0.187, 0.103, 0.103], "by_temperature_w_per_m_k": {"100 K": 0.117, "150 K": 0.125, "200 K": 0.128, "250 K": 0.13, "300 K": 0.131, "400 K": 0.132, "500 K": 0.133, "600 K": 0.133}}, "dielectric_response": {"method": "Perturbation theory in r²SCAN+rVV10 by our DFT code, on one shifted k-point, with the ions' part from the harmonic modes at Γ. One soft mode can dominate that part in a cell.", "known_error": "These weren't checked against measurements, and defect levels in a quenched cell's gap can inflate them. In 99 chalcogenide cells the electronic constant was a median 6% above that of a method in VASP, and the static one 9%.", "electronic_dielectric_constant": 6.93, "static_dielectric_constant": 9.41, "mean_born_charges_e": {"Ge": 2.38, "Se": -1.03, "Te": 0.86}}, "run_times": ["r²SCAN+rVV10 relaxation, perturbation theory with a field and Allen–Feldman sums in our DFT code (100 atoms): 1,073 s on 16 vCPUs (AMD EPYC)."]}